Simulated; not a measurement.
{"formula": "FeN", "space_group": "P6_3/mmc", "property": "Bader charges", "method": {"name": "r²SCAN, with Bader's analysis of the density", "program": "our DFT code", "known_error": "In our tests on over 100 crystals, our DFT code's and VASP's mean charges of an element differed by 0.01 e in the median, and by about 0.3 e at most, in perchlorates, where our DFT code's match a calculation with all the electrons."}, "notes": ["A Bader charge is not an oxidation state: in a salt it's usually smaller, and in an alloy it also counts how the atoms share the space.", "Our own script averages the atoms' charges, and gives any maximum of the density on a bond between two like atoms of a non-metal or metalloid to those atoms.", "Electrons between the atoms, as in an electride, count as an atom's unless the density has a maximum there.", "The remaining notes are on the crystal's structure and ground state.", "A real form can lie above another if it is made at high pressure or temperature. DFT can also misrank two forms, as r²SCAN puts rutile above anatase, and hcp Co above bcc.", "r²SCAN can give a metal moments that are too large, or that the real one lacks, and can choose the wrong order."], "values": {"mean_charges_e": {"Fe": 1.38, "N": -1.38}, "mean_basin_volumes_Å3": {"Fe": 7.5, "N": 9.8}}, "structure": {"cell": {"a": 2.819, "c": 5.039}, "sites": [["Fe", "2a", 0, 0, 0], ["N", "2c", "1/3", "2/3", 0.25]], "relaxed_in": "r²SCAN", "starting_structure": "a calculated one from the Materials Project"}, "ground_state": {"method": "r²SCAN", "program": "our DFT code", "energy_above_hull_meV_per_atom": 172, "magnetic_order": "antiferromagnetic"}, "notes_on_the_results": {"notes": ["The remaining notes are on the crystal's structure and ground state.", "The crystal lies 172 meV per atom above another structure of this formula, a measured one (COD 1535284) in space group F-43m."]}, "run_times": {"this_property": ["Our DFT code, r²SCAN single point with Bader charges (4 atoms, 6,877 k-points, spin-polarised): 16 s on 16 vCPUs (AMD EPYC)."]}}